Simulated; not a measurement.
{"formula": "CuGaS2", "space_group": "I-42d", "property": "the optical frequencies, with the atoms that move in each", "method": {"name": "lattice dynamics at Γ, starting from the crystal as relaxed in vdW-DF-cx", "program": "VASP 6.6.1", "run_in": "vdW-DF-cx", "as_run": ["VASP calculated the vibrations at Γ from displacements in vdW-DF-cx, for the relaxed crystal."], "in_general": "The harmonic frequencies at the zone centre of the primitive cell are calculated in the ground state's own method and magnetic order, for a metal or an insulator. They leave out the longitudinal shift, anharmonicity and the rest of the zone, so they can't show that a crystal is stable. Against 15 or more crystals' measurements, r²SCAN's and HSE06's highest frequency was typically 2 or 3% off, more if soft. Our DFT code gives the force constants, or VASP the forces on displaced atoms, from which our own scripts take them. The scripts impose the crystal's symmetry and the acoustic sum rule, and find the modes."}, "notes": ["VASP calculated the vibrations at Γ from displacements in vdW-DF-cx, for the relaxed crystal."], "values": {"lowest_optical_vibration_at_Γ_in_cm⁻¹": 77, "highest_vibration_at_Γ_without_the_longitudinal_shift_in_cm⁻¹": 354}, "structure": {"cell": {"a": 5.31, "c": 10.521}, "sites": [["Cu", "4a", 0, 0, 0], ["Ga", "4b", 0, 0, 0.5], ["S", "8d", 0.2467, 0.25, 0.125]], "relaxed_in": "vdW-DF-cx", "starting_structure": "a measured one from the Crystallography Open Database"}, "notes_on_the_results": {"notes": ["Optical vibrations at Γ in cm⁻¹, each with the element that has the largest share of its kinetic energy: 77 (×2, 71% Cu), 96 (48% Cu), 105 (70% Cu), 114 (×2, 60% Ga), 171 (×2, 53% Cu), 196 (63% Ga), 262 (72% S), 275 (×2, 76% S), 299 (100% S), 305 (100% S), 325 (×2, 69% S), 336 (100% S), 345 (×2, 81% S), 351 (80% S), 354 (83% S). In a polar crystal these are the transverse frequencies.", "Each element's frequency in cm⁻¹, if one of its atoms moved in every primitive cell, all in step, with the other atoms held, as a root mean square over sites and directions: Cu 139, Ga 198 and S 291. The root mean square of all the frequencies at Γ, with the three acoustic ones as zero, is 239 cm⁻¹."]}, "run_times": {"this_calculation": ["VASP, vdW-DF-cx forces in one displaced cell for Γ phonons, 7 runs (8 atoms, 147 k-points): 77 s to 2.3 min each on 16 vCPUs, summing to 13 min."]}}